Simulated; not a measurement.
{"formula": "Ag7ZnF12", "space_group": "R-3", "property": "a calculation that gave no result", "of": {"calculation": "the phonons' Boltzmann equation", "settings": {"functional": "r2SCAN", "temperature": 300, "grain": 100}}, "method": {"name": "the phonons' Boltzmann equation, for the crystal as relaxed in r²SCAN", "program": "dft"}, "notes": ["The remaining notes are on the crystal's structure and ground state.", "Without a U, r²SCAN can turn an insulating oxide or halide with moments into a metal.", "r²SCAN can give a metal moments that are too large, or that the real one lacks, and can choose the wrong order."], "structure": {"cell": {"a": 15.496, "c": 5.872}, "sites": [["Ag", "3a", 0, 0, 0], ["Ag", "18f", 0.0764, 0.246, 0.5065], ["Zn", "3b", 0, 0, 0.5], ["F", "18f", 0.0463, 0.603, 0.0212], ["F", "18f", 0.0461, 0.9235, 0.6989]], "relaxed_in": "r²SCAN", "starting_structure": "a calculated one from the Alexandria database"}, "ground_state": {"method": "r²SCAN", "program": "dft", "energy_above_hull_meV_per_atom": 94, "magnetic_order": "ferromagnetic"}, "notes_on_the_results": {"notes": ["The conductivity isn't settled, since in 1 of the first 2 pairs of displaced supercells the electrons settled with other magnetic moments than the crystal's at rest. The supercells have other k-points and another smearing than the ground state, which can change a metal's moments too.", "The remaining notes are on the crystal's structure and ground state.", "The ground state's Fermi level lies about 0.6 eV below a gap of about 1.4 eV, with 3 holes between them for every 20 atoms."]}, "run_times": {"this_calculation": ["Drawing of randomly displaced supercells: 1 s on 4 vCPUs (AMD EPYC).", "r²SCAN single point, 4 runs (spin-polarised): from 62 s (60 atoms, 18 k-points) to 3.0 min (100 atoms, 12 k-points) on 16 vCPUs (Intel Xeon), summing to 7.2 min.", "Together these used 1.9 vCPU-hours."]}}